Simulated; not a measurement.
{"material": "amorphous Ge₃₂Sb₂₇Te₄₁", "family": "selector and phase-change alloys", "design": {"base": "Te", "second": "Ge", "second_percent": 32, "third": "Sb", "third_percent": 27, "fourth": null, "fourth_percent": 0}, "nominal_atomic_percent": {"Ge": 32.0, "Sb": 27.0, "Te": 41.0}, "method": "One cell of this glass, which learned potentials quenched from the melt and DFT then relaxed. One cell's values scatter about the glass's. The melts were cooled under a load, which was chosen to bring six trial glasses near their measured densities. So fast a quench leaves more disorder than a real glass has, and the composition may really crystallise or unmix. The cells were relaxed in r²SCAN+rVV10 at one k-point, without spin, first by VASP and then more tightly by our DFT code, which moved this cell's atoms by up to 0.04 Å. The density, the neighbours, the spectrum and HSE06's levels are our DFT code's, of the cells as it left them. The moduli, the formation energy and any dielectric constant are VASP's, of the cells as VASP had left them. A cell counts as relaxed if no force is over 0.15 eV/Å. A learned potential proposes how the ions follow a strain or a field, and directions in which it slides are pinned. That can leave one cell's modulus a fifth too high. The moduli are Voigt's averages, an upper bound. Neighbours are counted within 0.4 Å of the sum of their covalent radii but not across four-membered rings, and their means are over the atoms. The mean bond length averages each kind of bond's median. The formation energy is from the elements' crystals and molecules, whose runs had their own cutoff and k-meshes, with no correction. The electrons' responses are plain r²SCAN's. The spectrum is our DFT code's, of independent electrons on a 2×2×2 mesh, with the empty bands raised by HSE06's shift. Tauc's line is fitted where α is 100,000 to 400,000 per cm. The index is at 1550 nm, from that spectrum alone. The index leaves out the defects' absorption, below the Tauc gap or under 0.25 eV in r²SCAN. A nearly gapless cell's index can be a fifth from the others'. In plain r²SCAN this cell's gap is 0.26 eV at Γ, but 0.19 eV on the spectrum's mesh, so a gap at Γ overstates its band gap.", "check_against_measurements": {"summary": "Against measurements on chalcogenide films and glasses, this method's mean error, and its root-mean-square error in a change, were: density 3% low and 4% (32 cases, and 1 with no value); Young's modulus 14% low and 20% (32 cases); index 7% high and 11% (18 cases); dielectric constant κ 4% high and 24% (8 cases, and 2 with no value); Tauc gap 22% low and 29% (27 cases). Over amorphous materials of all sorts, they were 1% high and 2% for 50 bond lengths, and 1% high and 13% for 53 coordination numbers. Between like materials the Tauc gap did no better than predicting no change. There were too few cases to judge dielectric constant κ. No formation energy or thermal conductivity was compared. The check didn't have our DFT code's relaxation, spectra and levels, so the errors with those are untested.", "properties": {"density": {"bar": "met", "least_change_taken_as_resolved": "10%"}, "Young's modulus": {"bar": "missed, with an error in a change of 20%, against a bar of 13% and 44% for predicting no change", "least_change_taken_as_resolved": "22%"}, "refractive index": {"bar": "missed, with an error in a change of 11%, against a bar of 3.5% and 22% for predicting no change", "least_change_taken_as_resolved": "13%"}, "mean bond length": {"bar": "missed, with an error in a change of 2.7% among films, against a bar of 2% and 22% for predicting no change", "least_change_taken_as_resolved": "4%"}, "mean coordination number": {"bar": "missed, with an error in a change of 13% (15% among films), against a bar of 10% and 69% for predicting no change", "least_change_taken_as_resolved": "17%"}}, "failed": {"Tauc gap, between like materials": "an error in a change of 29%, against a bar of 9% and 24% for predicting no change"}}, "atoms_in_the_cell": {"Ge": 31, "Sb": 26, "Te": 40}, "density_g_per_cm3": 5.713, "youngs_modulus_gpa": null, "mean_coordination": 2.969, "mean_bond_length_angstrom": 2.73, "formation_energy_ev_per_atom": 0.075, "refractive_index": 5.199, "tauc_gap_ev": 0.312, "bulk_modulus_gpa": null, "shear_modulus_gpa": null, "hse06_gap_between_levels_at_gamma_ev": 0.428, "failures": ["It gave no response to a field. As VASP had left it, its gap in r²SCAN is under 0.25 eV, which is too narrow for a finite field."], "structure_from_the_learned_potential": {"cubic_cell_side_angstrom": 14.419, "positions_angstrom": {"Ge": [[8.353, 3.791, 8.608], [12.422, 3.899, 3.532], [7.251, 11.682, 4.158], [11.361, 9.116, 5.908], [1.077, 13.434, 12.343], [13.841, 8.571, 5.249], [12.307, 0.78, 0.917], [2.385, 7.967, 1.741], [10.342, 8.29, 12.174], [12.621, 11.204, 13.705], [7.093, 5.43, 7.22], [4.579, 0.159, 5.42], [12.864, 6.136, 7.658], [4.253, 1.943, 1.645], [2.616, 8.519, 7.516], [3.37, 2.508, 12.36], [1.156, 5.273, 13.985], [4.431, 0.803, 13.86], [9.34, 12.435, 6.944], [9.426, 3.637, 1.129], [9.138, 0.029, 13.073], [8.408, 5.806, 4.946], [6.643, 9.373, 2.078], [0.583, 0.604, 4.0], [3.501, 4.239, 2.045], [4.639, 10.838, 2.293], [11.49, 2.288, 9.611], [8.379, 8.084, 3.505], [2.292, 14.007, 14.417], [3.949, 0.029, 3.098], [13.011, 4.251, 9.288]], "Sb": [[4.307, 8.512, 12.986], [6.74, 6.989, 9.463], [5.464, 11.865, 11.811], [6.166, 9.641, 8.418], [6.485, 0.077, 12.231], [2.894, 10.732, 4.385], [11.734, 7.284, 1.917], [7.781, 8.909, 12.581], [0.717, 2.945, 12.134], [4.061, 6.538, 10.477], [11.717, 12.132, 9.574], [10.218, 5.617, 12.072], [6.771, 1.504, 5.937], [13.914, 7.948, 9.426], [5.573, 5.149, 3.638], [12.45, 8.519, 13.783], [7.794, 10.907, 10.48], [9.883, 1.821, 7.598], [7.284, 3.023, 10.991], [13.403, 0.614, 12.324], [1.855, 6.183, 8.429], [8.98, 13.873, 9.193], [2.719, 1.223, 6.978], [1.736, 13.089, 2.487], [6.314, 0.616, 8.739], [4.498, 12.718, 9.218]], "Te": [[8.389, 9.98, 6.5], [0.953, 3.158, 9.144], [2.533, 14.41, 10.38], [1.005, 1.853, 0.596], [12.986, 12.55, 1.446], [13.224, 0.31, 9.504], [12.181, 4.191, 0.801], [5.539, 7.308, 0.889], [0.786, 13.737, 6.294], [4.488, 3.482, 10.127], [5.157, 12.087, 5.892], [12.439, 1.091, 3.686], [10.287, 2.26, 12.003], [10.567, 9.689, 3.356], [10.958, 6.377, 5.715], [1.897, 2.774, 4.727], [7.388, 5.33, 12.601], [3.203, 10.85, 0.163], [13.31, 5.851, 11.359], [11.899, 12.241, 6.634], [10.504, 12.224, 12.437], [3.85, 4.774, 13.81], [9.507, 0.574, 1.177], [9.725, 3.401, 3.852], [10.973, 9.164, 9.77], [5.941, 13.134, 2.014], [6.623, 2.803, 2.469], [4.203, 8.36, 5.421], [9.053, 6.711, 1.266], [0.599, 10.104, 7.052], [0.112, 11.105, 11.836], [3.347, 9.549, 9.863], [1.192, 5.497, 2.32], [0.363, 9.425, 2.908], [8.023, 10.729, 0.293], [4.899, 4.228, 6.335], [8.646, 13.88, 4.835], [10.022, 5.725, 9.242], [1.507, 7.922, 13.527], [0.363, 6.083, 5.798]]}}, "structure_relaxed_by_dft": {"cubic_cell_side_angstrom": 14.515, "positions_angstrom": {"Ge": [[8.333, 4.003, 8.573], [12.587, 3.821, 3.538], [7.369, 11.759, 4.223], [11.364, 9.132, 5.982], [1.086, 13.567, 12.375], [13.876, 8.579, 5.272], [12.335, 0.641, 0.949], [2.457, 8.112, 1.707], [10.368, 8.463, 12.262], [12.896, 11.16, 13.882], [7.083, 5.713, 7.191], [4.669, 0.226, 5.341], [12.855, 6.099, 7.752], [4.398, 1.981, 1.632], [2.62, 8.492, 7.564], [3.228, 2.632, 12.439], [0.996, 5.288, 14.285], [4.312, 0.935, 13.927], [9.438, 12.556, 7.094], [9.62, 3.515, 1.018], [9.124, 14.411, 12.98], [8.383, 5.875, 4.922], [6.767, 9.399, 2.059], [0.621, 0.502, 4.041], [3.566, 4.257, 2.009], [4.782, 10.889, 2.397], [11.403, 2.268, 9.694], [8.454, 8.091, 3.477], [2.192, 14.265, 14.48], [4.036, 0.038, 3.026], [12.996, 4.174, 9.361]], "Sb": [[4.401, 8.686, 13.096], [6.676, 7.177, 9.536], [5.45, 12.264, 11.891], [6.197, 9.922, 8.617], [6.439, 0.358, 12.454], [3.014, 10.865, 4.509], [11.887, 7.234, 1.878], [7.774, 9.16, 12.668], [0.568, 2.967, 12.251], [3.974, 6.708, 10.547], [12.532, 11.626, 9.829], [10.093, 5.702, 12.18], [6.921, 1.489, 5.916], [14.188, 7.739, 9.529], [5.679, 5.117, 3.577], [12.578, 8.471, 13.82], [7.832, 11.21, 10.668], [9.894, 2.05, 7.554], [7.229, 3.064, 10.89], [13.409, 0.562, 12.404], [1.942, 6.054, 8.41], [8.955, 14.209, 9.174], [2.829, 1.308, 6.934], [1.827, 13.179, 2.414], [6.366, 0.7, 8.704], [4.541, 12.886, 9.245]], "Te": [[8.475, 10.114, 6.703], [0.817, 3.057, 9.27], [2.253, 14.29, 10.14], [0.851, 1.901, 0.613], [12.983, 12.525, 1.567], [13.05, 0.189, 9.633], [12.385, 4.256, 0.82], [5.603, 7.39, 0.816], [0.935, 13.82, 6.387], [4.391, 3.548, 10.234], [5.281, 12.266, 5.913], [12.569, 1.033, 3.704], [10.231, 2.365, 12.075], [10.595, 9.705, 3.406], [10.959, 6.36, 5.749], [1.832, 2.762, 4.719], [7.274, 5.329, 12.584], [3.251, 10.797, 0.324], [13.235, 5.802, 11.413], [12.007, 12.269, 6.924], [11.076, 12.314, 12.383], [3.72, 4.841, 13.904], [9.492, 0.549, 1.03], [9.883, 3.342, 3.729], [10.968, 9.204, 9.78], [6.067, 13.177, 2.055], [6.782, 2.747, 2.484], [4.276, 8.468, 5.5], [9.189, 6.711, 1.256], [0.547, 10.037, 7.157], [0.513, 11.063, 12.26], [3.307, 9.642, 9.919], [1.335, 5.543, 2.495], [0.477, 9.517, 3.037], [8.276, 10.781, 0.378], [4.933, 4.327, 6.241], [8.818, 13.934, 4.895], [9.957, 5.922, 9.355], [1.507, 7.901, 13.608], [0.164, 6.054, 5.809]]}}, "structure_as_vasp_had_left_it": {"cubic_cell_side_angstrom": 14.531, "positions_angstrom": {"Ge": [[8.346, 3.987, 8.591], [12.598, 3.84, 3.563], [7.366, 11.76, 4.235], [11.367, 9.179, 5.991], [1.089, 13.583, 12.384], [13.89, 8.603, 5.283], [12.36, 0.663, 0.948], [2.469, 8.146, 1.678], [10.371, 8.47, 12.276], [12.912, 11.176, 13.883], [7.104, 5.693, 7.196], [4.673, 0.23, 5.356], [12.872, 6.105, 7.765], [4.405, 1.982, 1.637], [2.631, 8.492, 7.568], [3.23, 2.633, 12.46], [0.976, 5.29, 14.313], [4.32, 0.932, 13.946], [9.453, 12.57, 7.093], [9.625, 3.529, 1.032], [9.154, 14.418, 13.0], [8.414, 5.88, 4.919], [6.763, 9.418, 2.054], [0.616, 0.51, 4.055], [3.567, 4.258, 2.011], [4.774, 10.908, 2.391], [11.418, 2.268, 9.702], [8.452, 8.12, 3.486], [2.2, 14.268, 14.497], [4.035, 0.042, 3.04], [13.014, 4.174, 9.372]], "Sb": [[4.397, 8.669, 13.079], [6.707, 7.181, 9.542], [5.458, 12.281, 11.905], [6.191, 9.927, 8.617], [6.466, 0.357, 12.487], [2.996, 10.879, 4.504], [11.897, 7.268, 1.896], [7.762, 9.158, 12.666], [0.567, 2.974, 12.268], [3.999, 6.689, 10.549], [12.552, 11.638, 9.832], [10.106, 5.701, 12.204], [6.933, 1.497, 5.923], [14.203, 7.748, 9.544], [5.68, 5.122, 3.581], [12.589, 8.484, 13.835], [7.842, 11.218, 10.665], [9.909, 2.039, 7.557], [7.244, 3.042, 10.916], [13.42, 0.562, 12.425], [1.939, 6.048, 8.415], [8.969, 14.212, 9.187], [2.832, 1.323, 6.952], [1.822, 13.194, 2.43], [6.378, 0.704, 8.713], [4.546, 12.903, 9.25]], "Te": [[8.488, 10.124, 6.696], [0.823, 3.057, 9.283], [2.238, 14.289, 10.128], [0.859, 1.897, 0.614], [13.008, 12.548, 1.552], [13.062, 0.182, 9.648], [12.401, 4.273, 0.841], [5.597, 7.397, 0.822], [0.936, 13.841, 6.403], [4.402, 3.544, 10.251], [5.274, 12.278, 5.926], [12.579, 1.039, 3.715], [10.247, 2.369, 12.087], [10.605, 9.737, 3.4], [10.971, 6.396, 5.759], [1.829, 2.774, 4.727], [7.283, 5.316, 12.614], [3.251, 10.8, 0.304], [13.244, 5.804, 11.432], [12.027, 12.292, 6.921], [11.074, 12.308, 12.387], [3.713, 4.85, 13.921], [9.512, 0.55, 1.035], [9.884, 3.348, 3.752], [10.987, 9.206, 9.785], [6.067, 13.199, 2.056], [6.794, 2.75, 2.491], [4.285, 8.48, 5.494], [9.197, 6.725, 1.267], [0.558, 10.051, 7.179], [0.507, 11.079, 12.246], [3.337, 9.65, 9.932], [1.353, 5.559, 2.51], [0.482, 9.538, 3.041], [8.268, 10.792, 0.36], [4.94, 4.32, 6.253], [8.822, 13.943, 4.893], [9.97, 5.915, 9.368], [1.49, 7.906, 13.601], [0.166, 6.065, 5.824]]}}, "notes_on_the_results": {"why_null": "Values of youngs_modulus_gpa, bulk_modulus_gpa and shear_modulus_gpa that aren't known to be sound are left out."}, "run_times": ["melt and quench on a learned NEP in LAMMPS, and an anneal on PET-MAD-S 1.6, 6 runs (97 to 103 atoms): 675 to 1,376 s each on 4 vCPUs (AMD EPYC, Intel Xeon).", "r²SCAN+rVV10 relaxation in our DFT code, 6 runs (97 to 103 atoms): 81 to 167 s each on 8 vCPUs (AMD EPYC, Intel Xeon).", "r²SCAN optical spectrum and HSE06 levels in our DFT code, 6 runs (97 to 103 atoms): 124 to 195 s each on 16 vCPUs (AMD EPYC)."]}